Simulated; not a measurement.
{"formula": "Sr10CoFe4Mo5O30", "space_group": "P1", "property": "orbital make-up of the electronic states", "method": {"name": "r²SCAN+U (U = 2.3 eV on Co, 2.5 eV on Fe and 2.7 eV on Mo), with Löwdin's projections of the states", "program": "our DFT code", "known_error": "In our tests on eleven compounds of Cr to Ni, VASP's U, which acts on other orbitals than our DFT code's, gave the d states 1 to 9 points more of the valence edge, in one made the lowest empty state another band's, and moved the d states' centre up by up to 0.4 eV and the anion's p down by up to 0.6 in the five where those were compared, while another choice of orbitals often changes a share by 10 to 60% of itself."}, "notes": ["Our DFT code projects the states on free atoms' orbitals, made orthogonal by Löwdin's method, and our own script averages over energy, so counts and shares are approximate.", "A shell's centre is the mean energy of the middle 80% of its filled states, over all its element's atoms, and its marks are the means around their 10% and 90% points. Its count includes its share of the bonds, so a formally empty shell has one too.", "What a shell has below the lowest energy that is counted, as in the 2s bands of N, O and F, is left out, so its count can be short.", "Energies are from the valence-band top, and states are counted down to −12 eV. A shell may have gaps between its marks, so its centre is a mean and needn't be a level. Weight in a distant band can pull a mark far out, and the centre too.", "The U lowers the filled states of the shell that it acts on and raises the empty ones, so these figures depend on its size.", "The shares of the highest filled and the lowest empty state are means over any states that are degenerate with them. Those within 0.3 eV can differ, since a flatter band nearby can outweigh that state.", "The rest of the states lies in shells that aren't named, such as most elements' outer s, or in no orbital, as between the atoms. Most metals' empty p shells aren't projected on, so their neighbours' counts and shares take in part of that weight.", "The empty d shell of Sr is projected on for the shares, and not for the counts.", "The d shell of Sr is wide enough to take in part of the neighbours' states, so its weight in the filled states can be too high.", "The remaining notes are on the crystal's structure and ground state.", "The crystal's structure is within 0.1 Å of space group P-1.", "In our tests on oxides, the gap in r²SCAN with a U missed measured ones by 0.5 eV on average, and was about as often too wide as too narrow.", "r²SCAN+U can choose the wrong magnetic order, or give one to a crystal that really has none.", "With a U, an order of the d orbitals can distort a crystal far more than it really does."], "caution": "The crystal's structure or ground state is in some doubt; see the notes after the results.", "structure": {"cell": {"a": 7.979, "b": 9.661, "c": 9.689, "alpha": 80.16, "beta": 66.11, "gamma": 65.98}, "sites": [["Sr", "1a", 0, 0, 0], ["Sr", "1a", 0.0934, 0.6023, 0.2015], ["Sr", "1a", 0.1986, 0.1994, 0.397], ["Sr", "1a", 0.2961, 0.7987, 0.6029], ["Sr", "1a", 0.3965, 0.4008, 0.7959], ["Sr", "1a", 0.4912, 0.0024, 0.0014], ["Sr", "1a", 0.5978, 0.6002, 0.1965], ["Sr", "1a", 0.6947, 0.1991, 0.3998], ["Sr", "1a", 0.7964, 0.7992, 0.599], ["Sr", "1a", 0.8918, 0.4023, 0.7999], ["Co", "1a", 0.4455, 0.7008, 0.8991], ["Fe", "1a", 0.0454, 0.3005, 0.0994], ["Fe", "1a", 0.2462, 0.4996, 0.4993], ["Fe", "1a", 0.6448, 0.901, 0.3004], ["Fe", "1a", 0.8461, 0.0996, 0.6992], ["Mo", "1a", 0.1473, 0.8993, 0.2998], ["Mo", "1a", 0.345, 0.1003, 0.6998], ["Mo", "1a", 0.5452, 0.3016, 0.0983], ["Mo", "1a", 0.7463, 0.4999, 0.4988], ["Mo", "1a", 0.9445, 0.701, 0.9002], ["O", "1a", 0.0127, 0.9705, 0.5026], ["O", "1a", 0.0372, 0.4923, 0.9698], ["O", "1a", 0.0547, 0.1082, 0.2257], ["O", "1a", 0.0854, 0.6268, 0.6925], ["O", "1a", 0.1065, 0.079, 0.7114], ["O", "1a", 0.1794, 0.7193, 0.8895], ["O", "1a", 0.2125, 0.1689, 0.9037], ["O", "1a", 0.2373, 0.6965, 0.3676], ["O", "1a", 0.2554, 0.3035, 0.6315], ["O", "1a", 0.2823, 0.8311, 0.0925], ["O", "1a", 0.312, 0.28, 0.1109], ["O", "1a", 0.3789, 0.9242, 0.2868], ["O", "1a", 0.4081, 0.3707, 0.3081], ["O", "1a", 0.4349, 0.8957, 0.7695], ["O", "1a", 0.4545, 0.5056, 0.0306], ["O", "1a", 0.4778, 0.0327, 0.4959], ["O", "1a", 0.5121, 0.4811, 0.5087], ["O", "1a", 0.5849, 0.1187, 0.6896], ["O", "1a", 0.6079, 0.5732, 0.7035], ["O", "1a", 0.6362, 0.0951, 0.1726], ["O", "1a", 0.6543, 0.7097, 0.4276], ["O", "1a", 0.6786, 0.2302, 0.8961], ["O", "1a", 0.7146, 0.6765, 0.9071], ["O", "1a", 0.7777, 0.321, 0.0905], ["O", "1a", 0.8118, 0.7672, 0.1035], ["O", "1a", 0.8368, 0.2972, 0.5697], ["O", "1a", 0.855, 0.9014, 0.8279], ["O", "1a", 0.8794, 0.4348, 0.2943], ["O", "1a", 0.9124, 0.8827, 0.3075], ["O", "1a", 0.9779, 0.5226, 0.4911]], "relaxed_in": "r²SCAN+U (U = 2.3 eV on Co, 2.5 eV on Fe and 2.7 eV on Mo)", "starting_structure": "a calculated one from the Materials Project"}, "values": {"filled_shells": {"Co 3d": {"electrons_per_atom": 7.1, "centre_eV": -3.82, "lower_mark_eV": -6.6, "upper_mark_eV": -1.4}, "Fe 3d": {"electrons_per_atom": 6.1, "centre_eV": -4.28, "lower_mark_eV": -6.8, "upper_mark_eV": -0.7}, "Mo 4d": {"electrons_per_atom": 3.4, "centre_eV": -6.11, "lower_mark_eV": -7.2, "upper_mark_eV": -3.8}, "O 2p": {"electrons_per_atom": 5.1, "centre_eV": -4.15, "lower_mark_eV": -6.6, "upper_mark_eV": -2.3}}, "shares_within_0.3_eV_of_the_valence_band_top_percent": {"Fe 3d": 72, "O 2p": 13, "Mo 4d": 12, "Sr 4d": 1, "the rest": 1}, "shares_within_0.3_eV_of_the_conduction_band_bottom_percent": {"Mo 4d": 54, "O 2p": 25, "Fe 3d": 11, "Sr 4d": 5, "Co 3d": 1, "the rest": 4}, "shares_of_the_highest_filled_state_percent": {"Fe 3d": 84, "O 2p": 11, "Mo 4d": 2, "Sr 4d": 1, "the rest": 1}, "shares_of_the_lowest_empty_state_percent": {"Mo 4d": 58, "O 2p": 20, "Fe 3d": 11, "Sr 4d": 6, "Co 3d": 1, "the rest": 4}, "other_spins_edge_below_the_valence_band_top_eV": 1.09, "other_spins_edge_above_the_conduction_band_bottom_eV": 0.2, "top_and_bottom_have_opposite_spins": false}, "ground_state": {"method": "r²SCAN+U", "program": "our DFT code", "energy_above_hull_meV_per_atom": 11, "magnetic_order": "ferrimagnetic"}, "notes_on_the_results": {"notes": ["The remaining notes are on the crystal's structure and ground state.", "The crystal's relaxation began in space group I4/m with 50 atoms in the primitive cell, and didn't keep that symmetry.", "By learned potentials' estimate, a mixture with Sr₂₀CoFe₉Mo₁₀O₆₀ (from the Materials Project, space group P-1), which is not calculated here, lies about 4 meV per atom below the lowest calculated mixture of competing phases. That is too little for an estimate to count, so the energy above the hull may be too low. The estimate rests on a structure that a learned potential relaxed, and DFT didn't.", "The lowest calculated mixture of competing phases rests on the fitted energy of Co, with which that metal's compounds are usually off by 0.1 eV for each of its atoms, and seldom by over 0.3. Alloys and other metal-rich compounds of Co are left out in r²SCAN+U, and one of them might lower the mixture.", "The electrons with a U may settle in several states, and this is the lowest that a search found in this cell."]}, "run_times": {"this_property": ["Our DFT code, r²SCAN+U single point with density of states, 2 runs (50 atoms, 80 k-points, 392-point k-mesh for the density of states, spin-polarised): 34 to 41 min each on 16 vCPUs (AMD EPYC).", "Of these, the runs added for the analysis of the shells (methods run: r²SCAN+U) used 8.9 vCPU-hours.", "Of these, the runs added for the analysis of the band edges (methods run: r²SCAN+U) used 11 vCPU-hours.", "A calculation may also rest on runs that weren't added for it."]}}